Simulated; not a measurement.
{"series": "The ions of MoCp₂₋ₙ(NH2)ₙ, in the gas", "what_changes": "the number of Cp ligands that NH2 replaces, n", "about": "These values are gathered from the members' own records, and the series may have further members that aren't given here. A pair of members is compared in the methods that have both. The methods disagree on it if two put it in opposite orders, each by more than any stated margin, and it's otherwise too close to tell if one is within that margin. Signs are counted likewise. A percentage is null where the mean size is within the margin. Agreement between methods doesn't show that they're right.", "quantities": [{"quantity": "the vertical ionisation energy, in eV", "methods_and_checks": ["Single points in PySCF, in a triple-zeta basis with diffuse functions (quadruple zeta for CCSD(T)), on ωB97X-D3(BJ) structures, with a shared spin–orbit shift and, unless the value is vertical, zero-point energy. A member may never have been made. The check that follows covers only the members that are marked as within it. On 24 measured vertical ionisation energies of transition metals' compounds (d⁰ and d¹⁰ halides and oxides, metallocenes and two carbonyls), ωB97M-V is off by a mean of 0.22 eV (2.3%), which passes the limit of 5% that was set beforehand, as do its trends."], "members": [{"member": "MoCp2", "note": "It's within the check.", "ωB97M-V": 5.93, "PBE0-D3(BJ)": 5.87, "r²SCAN-D4": 5.92, "B2GP-PLYP-D3(BJ)": 5.98}, {"member": "MoCp(NH2)", "ωB97M-V": 6.2, "PBE0-D3(BJ)": 6.08, "r²SCAN-D4": 6.07, "B2GP-PLYP-D3(BJ)": 6.19, "CCSD(T)": 6.22}, {"member": "Mo(NH2)2", "ωB97M-V": 7.19, "PBE0-D3(BJ)": 7.22, "r²SCAN-D4": 7.23, "B2GP-PLYP-D3(BJ)": 7.21, "CCSD(T)": 7.27}], "agreement": {"margin": 0.05, "all methods": {"on_each_member's_sign": {"agree": 3, "disagree": 0}, "on_each_pair's_order": {"agree": 3, "disagree": 0}}, "PBE0-D3(BJ) against ωB97M-V": {"on_each_member's_sign": {"agree": 3, "disagree": 0}, "on_each_pair's_order": {"agree": 3, "disagree": 0}, "mean_difference": -0.05, "mean_absolute_difference_as_percent_of_the_mean_size": 1.1, "mean_absolute_difference_in_changes_between_members_as_percent_of_their_mean_size": 11.9}, "r²SCAN-D4 against ωB97M-V": {"on_each_member's_sign": {"agree": 3, "disagree": 0}, "on_each_pair's_order": {"agree": 3, "disagree": 0}, "mean_difference": -0.0333, "mean_absolute_difference_as_percent_of_the_mean_size": 0.9, "mean_absolute_difference_in_changes_between_members_as_percent_of_their_mean_size": 13.5}, "B2GP-PLYP-D3(BJ) against ωB97M-V": {"on_each_member's_sign": {"agree": 3, "disagree": 0}, "on_each_pair's_order": {"agree": 3, "disagree": 0}, "mean_difference": 0.02, "mean_absolute_difference_as_percent_of_the_mean_size": 0.4, "mean_absolute_difference_in_changes_between_members_as_percent_of_their_mean_size": 4.8}, "CCSD(T) against ωB97M-V": {"on_each_member's_sign": {"agree": 2, "disagree": 0}, "on_each_pair's_order": {"agree": 1, "disagree": 0}, "mean_difference": 0.05, "mean_absolute_difference_as_percent_of_the_mean_size": 0.7, "mean_absolute_difference_in_changes_between_members_as_percent_of_their_mean_size": 6.1}}}, {"quantity": "the adiabatic ionisation energy, in eV", "methods_and_checks": ["Single points in PySCF, in a triple-zeta basis with diffuse functions (quadruple zeta for CCSD(T)), on ωB97X-D3(BJ) structures, with a shared spin–orbit shift and, unless the value is vertical, zero-point energy. A member may never have been made. Each ion has the lowest form that any start reached. Other isomers weren't searched for, and may lie lower. The check that follows covers only the members that are marked as within it. On 23 measured adiabatic ionisation energies of transition metals' compounds (small oxides, carbonyls, Cp compounds and three monofluorides), ωB97M-V is off by a mean of 0.22 eV (2.9%), which passes the limit of 5% that was set beforehand, as do its trends."], "members": [{"member": "MoCp2", "note": "It's within the check.", "ωB97M-V": 5.86, "PBE0-D3(BJ)": 5.81, "r²SCAN-D4": 5.84, "B2GP-PLYP-D3(BJ)": 5.9}, {"member": "MoCp(NH2)", "ωB97M-V": 6.0, "PBE0-D3(BJ)": 5.91, "r²SCAN-D4": 5.91, "B2GP-PLYP-D3(BJ)": 6.02, "CCSD(T)": 6.05}, {"member": "Mo(NH2)2", "ωB97M-V": 6.84, "PBE0-D3(BJ)": 6.82, "r²SCAN-D4": 6.78, "B2GP-PLYP-D3(BJ)": 6.8, "CCSD(T)": 6.9}], "agreement": {"margin": 0.05, "all methods": {"on_each_member's_sign": {"agree": 3, "disagree": 0}, "on_each_pair's_order": {"agree": 3, "disagree": 0}}, "PBE0-D3(BJ) against ωB97M-V": {"on_each_member's_sign": {"agree": 3, "disagree": 0}, "on_each_pair's_order": {"agree": 3, "disagree": 0}, "mean_difference": -0.0533, "mean_absolute_difference_as_percent_of_the_mean_size": 0.9, "mean_absolute_difference_in_changes_between_members_as_percent_of_their_mean_size": 7.1}, "r²SCAN-D4 against ωB97M-V": {"on_each_member's_sign": {"agree": 3, "disagree": 0}, "on_each_pair's_order": {"agree": 3, "disagree": 0}, "mean_difference": -0.0567, "mean_absolute_difference_as_percent_of_the_mean_size": 0.9, "mean_absolute_difference_in_changes_between_members_as_percent_of_their_mean_size": 7.1}, "B2GP-PLYP-D3(BJ) against ωB97M-V": {"on_each_member's_sign": {"agree": 3, "disagree": 0}, "on_each_pair's_order": {"agree": 3, "disagree": 0}, "mean_difference": 0.00667, "mean_absolute_difference_as_percent_of_the_mean_size": 0.5, "mean_absolute_difference_in_changes_between_members_as_percent_of_their_mean_size": 8.2}, "CCSD(T) against ωB97M-V": {"on_each_member's_sign": {"agree": 2, "disagree": 0}, "on_each_pair's_order": {"agree": 1, "disagree": 0}, "mean_difference": 0.055, "mean_absolute_difference_as_percent_of_the_mean_size": 0.9, "mean_absolute_difference_in_changes_between_members_as_percent_of_their_mean_size": 1.2}}}, {"quantity": "the adiabatic electron affinity, in eV", "methods_and_checks": ["Single points in PySCF, in a triple-zeta basis with diffuse functions (quadruple zeta for CCSD(T)), on ωB97X-D3(BJ) structures, with a shared spin–orbit shift and, unless the value is vertical, zero-point energy. A member may never have been made. Each ion has the lowest form that any start reached. Other isomers weren't searched for, and may lie lower. The check that follows covers only the members that are marked as within it. On 36 measured adiabatic electron affinities of transition metals' compounds (mostly oxides and carbonyls, with only two halides), ωB97M-V is off by a mean of 0.20 eV (9.8%), which passes the limit of 12% that was set beforehand, as do its trends."], "members": [{"member": "MoCp2", "note": "It's within the check.", "ωB97M-V": 0.45, "PBE0-D3(BJ)": 0.49, "r²SCAN-D4": 0.5, "B2GP-PLYP-D3(BJ)": 0.76}, {"member": "MoCp(NH2)", "note": "In the reference determinant of CCSD(T), MoCp(NH2)⁻ is a mixture of spins (⟨S²⟩ is 0.99, against 0.75 for a pure doublet), which makes CCSD(T) and B2GP-PLYP-D3(BJ) less sure. In B2GP-PLYP-D3(BJ), MoCp(NH2)⁻ slid away from the electronic state that it started in.", "ωB97M-V": 0.37, "PBE0-D3(BJ)": 0.26, "r²SCAN-D4": 0.34, "B2GP-PLYP-D3(BJ)": 0.12, "CCSD(T)": 0.54}, {"member": "Mo(NH2)2", "note": "In the reference determinant of B2GP-PLYP-D3(BJ), Mo(NH2)2⁻ is a mixture of spins (⟨S²⟩ is 4.19, against 3.75 for a pure quartet), which makes B2GP-PLYP-D3(BJ) less sure.", "ωB97M-V": 0.54, "PBE0-D3(BJ)": 0.3, "r²SCAN-D4": 0.26, "B2GP-PLYP-D3(BJ)": 0.42, "CCSD(T)": 0.58}], "agreement": {"margin": 0.05, "all methods": {"on_each_member's_sign": {"agree": 3, "disagree": 0}, "on_each_pair's_order": {"agree": 1, "disagree": 2}}, "PBE0-D3(BJ) against ωB97M-V": {"on_each_member's_sign": {"agree": 3, "disagree": 0}, "on_each_pair's_order": {"agree": 1, "disagree": 1, "too_close_to_tell": 1}, "mean_difference": -0.103, "mean_absolute_difference_as_percent_of_the_mean_size": 28.7, "mean_absolute_difference_in_changes_between_members_as_percent_of_their_mean_size": 164.7}, "r²SCAN-D4 against ωB97M-V": {"on_each_member's_sign": {"agree": 3, "disagree": 0}, "on_each_pair's_order": {"agree": 1, "disagree": 2}, "mean_difference": -0.0867, "mean_absolute_difference_as_percent_of_the_mean_size": 26.5, "mean_absolute_difference_in_changes_between_members_as_percent_of_their_mean_size": 194.1}, "B2GP-PLYP-D3(BJ) against ωB97M-V": {"on_each_member's_sign": {"agree": 3, "disagree": 0}, "on_each_pair's_order": {"agree": 2, "disagree": 1}, "mean_difference": -0.02, "mean_absolute_difference_as_percent_of_the_mean_size": 50.0, "mean_absolute_difference_in_changes_between_members_as_percent_of_their_mean_size": 329.4}, "CCSD(T) against ωB97M-V": {"on_each_member's_sign": {"agree": 2, "disagree": 0}, "on_each_pair's_order": {"agree": 0, "disagree": 0, "too_close_to_tell": 1}, "mean_difference": 0.105, "mean_absolute_difference_as_percent_of_the_mean_size": 23.1, "mean_absolute_difference_in_changes_between_members_as_percent_of_their_mean_size": 76.5}}}, {"quantity": "the peak of the total cross section for ionisation by electrons, in Å²", "methods_and_checks": ["The binary-encounter-Bethe (BEB) model, on PySCF's Hartree–Fock orbitals with its threshold moved to DFT's ionisation energy, or on G₀W₀'s levels from ωB97X-D3(BJ). Both have core potentials beyond Ne. On 1 measured peak cross section of a transition metal's compound, BEB on Hartree–Fock's levels is off by 0.30 Å² (2.0%), but that is too few to judge."], "members": [{"member": "MoCp2", "BEB on Hartree–Fock's levels": 27.6, "BEB on G₀W₀'s levels": 32.4}, {"member": "MoCp(NH2)", "BEB on Hartree–Fock's levels": 19.4, "BEB on G₀W₀'s levels": 22.9}, {"member": "Mo(NH2)2", "BEB on Hartree–Fock's levels": 10.7, "BEB on G₀W₀'s levels": 12.7}], "agreement": {"BEB on G₀W₀'s levels against BEB on Hartree–Fock's levels": {"on_each_member's_sign": {"agree": 3, "disagree": 0}, "on_each_pair's_order": {"agree": 3, "disagree": 0}, "mean_difference": 3.43, "mean_absolute_difference_as_percent_of_the_mean_size": 17.9, "mean_absolute_difference_in_changes_between_members_as_percent_of_their_mean_size": 16.6}}}, {"quantity": "the mean static electronic polarisability, in Å³", "methods_and_checks": ["ωB97M-V without its VV10 term, in PySCF, with all electrons in x2c-TZVPPall and diffuse functions. The polarisability is the electronic part alone, from the dipole in small static fields. The check that follows covers only the members that are marked as within it. On 16 measured polarisabilities (of hydrides, halides, three metallocenes and OsO4), ωB97M-V is off by a mean of 0.31 Å³ (3.6%), which passes the limit of 6% that was set beforehand, as do its trends."], "members": [{"member": "MoCp2", "ωB97M-V": 20.5}, {"member": "MoCp(NH2)", "ωB97M-V": 15.4}, {"member": "Mo(NH2)2", "ωB97M-V": 10.8}]}]}